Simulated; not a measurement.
{"title": "Later ligand exchange, on amorphous InGaZnO₄ with 6.9 OH per nm²: first Hf(NEtMe)₄ binds at O–H and loses NEtMe as HNEtMe; and in this step the grafted group loses NEtMe as HNEtMe to another O–H", "sort": "later ligand exchange", "process": "Steps of this sort occur in a precursor's half-cycle of atomic layer deposition. These molecules and this surface are one of many combinations that were calculated for comparison, and need not be a working process.", "equation": "O–H* + O–Hf(NEtMe)₃* → (O)₂Hf(NEtMe)₂* + HNEtMe", "notation": "A star marks what is bound to the surface. The atoms before a grafted atom count the surface's hydrogens that its ligands have taken, and it may be bonded to more. NEtMe is ethylmethylamido.", "surface": "amorphous InGaZnO₄ with 6.9 OH per nm², carrying the product of O–H* + Hf(NEtMe)₄ → O–Hf(NEtMe)₃* + HNEtMe. Its Hf atom is bonded to two O of the face's own", "molecules": ["Hf(NEtMe)₄, tetrakis(ethylmethylamido)hafnium (TEMAH)", "HNEtMe, ethylmethylamine"], "series": [{"series": "on several surfaces: first Hf(NEtMe)₄ binds at X–H and loses NEtMe as HNEtMe; and in this step the grafted group loses NEtMe as HNEtMe to another X–H", "what_changes": "the surface", "here": "amorphous InGaZnO₄ with 6.9 OH per nm²"}, {"series": "on amorphous InGaZnO₄ with 6.9 OH per nm²: first M(NEtMe)₄ binds at O–H and loses NEtMe as HNEtMe; and in this step the grafted group loses NEtMe as HNEtMe to another O–H", "what_changes": "the central atom M", "here": "Hf"}, {"series": "on amorphous InGaZnO₄ with 6.9 OH per nm²: first HfL₄ binds at O–H and loses L as HL; and in this step the grafted group loses L as HL to another O–H", "what_changes": "the ligand L", "here": "NEtMe"}, {"series": "on amorphous InGaZnO₄ with 6.9 OH per nm²: Hf(NEtMe)₄ loses one NEtMe after another, the first as it arrives from the gas", "what_changes": "the number of ligands already lost", "here": 1}], "method": {"slab": "The slab was cut from a glass that the learned potential PET-MAD-S 1.6 quenched from the melt, and that r²SCAN+rVV10 relaxed to zero stress. Its lower part is held, and carries three split water molecules. That potential placed the water, and annealed the slab, and r²SCAN+rVV10 then chose among several forms. This is one patch of 1.2 nm² of one glass, whose sites differ from each other and from other patches'. For this record DFT relaxed all but the 49 held atoms of the slab's 141 (Ga₁₂HfIn₁₂Zn₁₂C₉H₃₇N₃O₅₅), in a periodic cell of 10.83 by 10.76 Å at 88° (1.16 nm²) that is 30 Å high.", "dft": "Plane-wave PAW DFT in our DFT code, with a cutoff of 540 eV (around which the plane waves fade out), the Γ point alone, Gaussian smearing of 0.01 eV and a dipole correction. Each gas is one molecule in a box, at the same cutoff. Structures were converged on r²SCAN+rVV10's own forces, to 0.03 eV/Å unless a doubt says otherwise, by our optimiser, in which a learned potential only chooses the next point. Each energy is then a single point with a search for lower electronic states, magnetic ones included. The values in HSE06-D3(BJ), rev-vdW-DF2 and RPBE are such single points on r²SCAN+rVV10's structures, and not those methods' own minima or saddles. RPBE has no dispersion term, so can put a state that dispersion binds, as it does a large adsorbed molecule, far too high.", "search": "Paths were searched with the potential PET-MAD (PET-MAD-S 1.6, learned from r²SCAN without spin), with D3(BJ) added. From 42 choices of reacting atoms it relaxed 249 poses with the bonds half made, tried to climb from 43 of them to saddles, and drove the bonds from 20 other starts, and found 40 paths, repeats included. The choices were of these sorts: at an OH bonded to one Ga and one In, with that group's own hydrogen; at an OH bonded to two Zn, with that group's own hydrogen; at an OH bonded to one Ga, with that group's own hydrogen; at an OH bonded to one In and one Zn, with that group's own hydrogen; at an OH bonded to one In and one Zn, with the proton of a neighbour, an OH bonded to two Zn; at an OH bonded to one Ga, with the proton of a neighbour, an OH bonded to one Ga and one In; at an OH bonded to two Zn, with the proton of a neighbour, an OH bonded to one In and one Zn; at an O atom bonded to three Ga, with the proton of a neighbour, an OH bonded to one Ga; and 6 more. A second learned potential made 192 further searches for saddles. The path that is given began as the second potential's proposal. 6 of the lowest paths were then tried in DFT. The record gives one that runs downhill from the gas if there is one, and otherwise the lowest, preferring those without side reactions. Each saddle has a negative curvature in DFT, and was followed down on both sides. A lower path, or another reaction altogether, may exist.", "zero_point_terms": "They are harmonic, from the vibrations of 20 atoms at and around the reacting bonds, with all the others held. Each is for r²SCAN+rVV10's own states, and needn't suit a method whose value is between others. None is given for a value whose free molecule isn't wholly among those atoms.", "warnings": "The optimiser's points go through the program's interface for dynamics, which can warn of a trajectory's energy whenever the search jumps to an unrelated structure. A real change of electronic state at a given structure shows against its single point, and is then listed as a doubt."}, "known_errors": ["This sort of step missed our check against measurements. Against 4 measured apparent activation energies, of silanes with silica's OH and of water with Al–CH₃, with zero-point terms added, r²SCAN+rVV10 was off by 0.27 eV on average (31% of their mean size), and too low in 2. On the same structures the error was 0.26 eV (30%) in HSE06-D3(BJ), 0.28 eV (33%) in rev-vdW-DF2, 0.48 eV (56%) in RPBE. Of 5 differences over 0.3 eV between those cases, r²SCAN+rVV10 had the right sign in 3, and was off by 0.45 eV (55%) on average. One reference was measured in supercritical CO₂, and one is our slope through two measured rates. No barrier of a metal precursor, or on a nitride, was checked. As a rough test of energies, one molecule's ligand exchanges in r²SCAN+rVV10 released this share of a whole cycle's measured heat, which includes the film's condensation: 72% for Al₂O₃.", "In 97 random steps of this kind, searched with one potential, a second search with twice the tries found a path more than 0.1 eV lower, or one with no barrier, in 16, where barriers averaged 0.9 eV. Three slower ones hadn't ended, and neither search can find a mechanism that wasn't among its routes.", "On our structures, mostly of non-metals, VASP's single points repeated 133 of r²SCAN+rVV10's barriers to 0.008 eV on average (1% of their mean size), and 159 reaction energies to 0.012 eV (1%). A finer k-mesh moved such values by under 0.01 eV on average (under 1%), and by 0.17 eV at most.", "Energies are electronic ones, extrapolated to no smearing, with no zero-point, thermal or entropy terms and no spin–orbit coupling. They hold for this slab and coverage, and the slab's size wasn't varied for this case."], "doubts": ["Some of these results are doubtful; see the notes after them."], "reacting_bonds": {"site_and_mechanism": "at an OH bonded to one In and one Zn, with the proton of a neighbour, an OH bonded to two Zn", "bonds_to_form": ["H95–N132", "Hf105–O99"], "bonds_to_break": ["O94–H95"], "pairs_that_the_search_drew_together": ["H100–O94"], "bonds_free_to_break_or_stay": ["Ga81–N132", "Hf105–N132", "O99–H100"]}, "outcome": "One saddle was found on the path. The path's largest rise is from the path's end to the products apart.", "values": [{"quantity": "barrier", "definition": "The energy of the saddle less that of the path's start. In RPBE, another of the path's saddles or minima gives a larger value, which is the one given.", "eV": null, "withheld_because": ["At the path's start the amide has already passed to a Ga atom of a rebuilt slab, so the path is only a proton's hop to it."]}, {"quantity": "reverse barrier", "definition": "The energy of the saddle less that of the path's end.", "eV": null, "withheld_because": ["At the path's start the amide has already passed to a Ga atom of a rebuilt slab, so the path is only a proton's hop to it."]}, {"quantity": "largest rise", "definition": "Each method's own largest rise from one state to a later one, between the reactants and the products, among the states that it calculated. In r²SCAN+rVV10 it's from the path's end to the products apart.", "eV": null, "withheld_because": ["At the path's start the amide has already passed to a Ga atom of a rebuilt slab, so the path is only a proton's hop to it."]}, {"quantity": "reaction energy", "definition": "The energy of the products apart less that of the surface before the step. It's negative where the step releases energy. The surface after was relaxed from this path's end, and may not be in its lowest form.", "eV": {"r²SCAN+rVV10": 2.31, "HSE06-D3(BJ)": 2.34, "rev-vdW-DF2": 2.19, "RPBE": 1.52}, "agreement": "The slab's 3 methods with dispersion agree on the sign, and span 0.15 eV, or 6% of r²SCAN+rVV10's value. RPBE, without dispersion, has the same sign as r²SCAN+rVV10."}, {"quantity": "reaction energy to the lowest product found", "definition": "The same equation's energy, to the lowest product of a separate search over sites and conformers, which a learned potential proposed and DFT relaxed. No path to that product was calculated. This case's series take this value. Its route or site, before it relaxed: at an OH bonded to one Ga, with the proton of a neighbour, an OH bonded to one Ga and one In. In it O66 is bonded to Hf105 and Ga70; O76 is bonded to H101, Ga65 and In63; H101 is bonded to O76; Hf105 is bonded to O66, N120, O82, O69 and N132.", "eV": {"r²SCAN+rVV10": 0.92, "HSE06-D3(BJ)": 1.0, "rev-vdW-DF2": 0.9, "RPBE": 0.34}, "agreement": "The slab's 3 methods with dispersion agree on the sign, and span 0.10 eV, or 11% of r²SCAN+rVV10's value. RPBE, without dispersion, has the same sign as r²SCAN+rVV10."}, {"quantity": "reaction energy before anything leaves", "definition": "The energy of the path's end less that of the surface before the step.", "eV": {"r²SCAN+rVV10": -0.1, "HSE06-D3(BJ)": 0.0, "rev-vdW-DF2": 0.05, "RPBE": 0.77}, "agreement": "The slab's 3 methods with dispersion disagree on the sign, and span 0.15 eV. RPBE, without dispersion, has the opposite sign to r²SCAN+rVV10.", "zero_point_term_to_add_eV": {"r²SCAN+rVV10": 0.1}}, {"quantity": "desorption energy of what leaves", "definition": "The energy of the products apart less that of the path's end. It includes the surface's relaxation afterwards, and no barrier to it was searched for.", "eV": null, "withheld_because": ["At the path's start the amide has already passed to a Ga atom of a rebuilt slab, so the path is only a proton's hop to it."]}], "notes": ["No rate is given, since the barrier or the vibrations that were calculated don't support one."], "states": {"about": "All of these are r²SCAN+rVV10's, unless a key names another method. An atom's number is its place in the cell, and a bonded neighbour is any atom within about 1.3 times the sum of the covalent radii, which at a saddle can be a mere contact. Energies count from the surface before the step, with any arriving gas far away. An imaginary wavenumber is from DFT's curvature along a direction that the optimiser's model gave, so its size is a lower limit. Stiff vibrations are the harmonic ones above 1300 cm⁻¹, of the atoms around the reacting bonds alone. A slab's gap and edges are those of the whole thin slab at its k-points, surface states and underside included, so they aren't the material's own. Where a molecule has no bound empty level, its LUMO is a state of its box. The dipole is the whole cell's, and is positive where its positive end is on top.", "in_order": [{"state": "the surface before the step", "is": "a minimum", "energy_eV": 0.0, "lengths_Å": {"H95–N132": 4.33, "Hf105–O99": 5.17, "O94–H95": 0.96, "H100–O94": 2.23, "Ga81–N132": 1.99, "Hf105–N132": 2.31, "O99–H100": 0.97}, "stiff_vibrations_per_cm": [3747, 3827], "bonded_neighbours_Å": {"Ga81": "O66 1.84, O67 1.85, O79 1.88, N132 1.99", "O94": "H95 0.96, Zn62 1.97, Zn73 2.00", "H95": "O94 0.96", "O99": "H100 0.97, In63 2.12, Zn75 2.13", "H100": "O99 0.97", "Hf105": "O82 2.01, O69 2.10, N120 2.04, N108 2.08, N132 2.31", "N132": "C133 1.48, C131 1.49, Ga81 1.99, Hf105 2.31"}, "bader_charges_e": {"Ga81": 1.9, "O94": -1.23, "H95": 0.56, "O99": -1.25, "H100": 0.59, "Hf105": 2.54, "N132": -1.24}, "gap_eV": {"r²SCAN+rVV10": 0.93, "HSE06-D3(BJ)": 1.82}, "band_edges_from_the_vacuum_eV": {"r²SCAN+rVV10": {"highest_filled": -4.56, "lowest_empty": -3.63}, "HSE06-D3(BJ)": {"highest_filled": -5.15, "lowest_empty": -3.33}}, "dipole_e_Å": -0.13}, {"state": "the path's start", "is": "a minimum", "energy_eV": -0.09, "lengths_Å": {"H95–N132": 3.54, "Hf105–O99": 2.17, "O94–H95": 0.96, "H100–O94": 2.33, "Ga81–N132": 1.9, "Hf105–N132": 4.59, "O99–H100": 0.97}, "stiff_vibrations_per_cm": [3714, 3822], "bonded_neighbours_Å": {"Ga81": "O66 1.86, O69 1.89, O79 2.02, O67 2.10, N132 1.90", "O94": "H95 0.96, Zn73 1.95, Zn62 1.98", "H95": "O94 0.96", "O99": "H100 0.97, Hf105 2.17, In63 2.18", "H100": "O99 0.97", "Hf105": "O79 1.97, O82 2.12, O99 2.17, O74 2.48, N120 2.03, N108 2.26", "N132": "C133 1.46, C131 1.47, Ga81 1.90"}, "bader_charges_e": {"Ga81": 1.91, "O94": -1.24, "H95": 0.56, "O99": -1.28, "H100": 0.59, "Hf105": 2.62, "N132": -1.19}, "gap_eV": {"r²SCAN+rVV10": 1.01, "HSE06-D3(BJ)": 1.92}, "dipole_e_Å": -0.26, "other_bonds_since_the_reactants": "Ga58–O67, Zn62–N108, O66–Ga70, O69–Ga81, O74–Hf105 and O79–Hf105 formed, and Zn62–O80, O69–Hf105, Zn75–O99 and O79–Ga84 parted"}, {"state": "the saddle", "is": "a saddle", "energy_eV": 0.22, "lengths_Å": {"H95–N132": 1.35, "Hf105–O99": 2.18, "O94–H95": 1.18, "H100–O94": 4.1, "Ga81–N132": 1.94, "Hf105–N132": 4.58, "O99–H100": 0.96}, "angles_deg": {"O94–H95–N132": 165, "Ga81–N132–H95": 100, "Hf105–N132–H95": 137, "N132–Hf105–O99": 154, "H100–O99–Hf105": 124}, "imaginary_wavenumber_per_cm": 706, "stiff_vibrations_per_cm": [1499, 1517, 3840], "bonded_neighbours_Å": {"Ga81": "O66 1.86, O69 1.89, O79 1.99, O67 2.08, N132 1.94", "O94": "H95 1.18, Zn73 1.97, Zn62 2.08, Ga83 2.07", "H95": "O94 1.18, N132 1.35", "O99": "H100 0.96, In63 2.17, Hf105 2.18", "H100": "O99 0.96", "Hf105": "O79 1.98, O82 2.09, O99 2.18, O74 2.37, N120 2.05, N108 2.29", "N132": "H95 1.35, C133 1.47, C131 1.48, Ga81 1.94"}, "bader_charges_e": {"Ga81": 1.92, "O94": -1.29, "H95": 0.56, "O99": -1.27, "H100": 0.57, "Hf105": 2.64, "N132": -1.2}, "gap_eV": {"r²SCAN+rVV10": 1.22, "HSE06-D3(BJ)": 2.14}, "dipole_e_Å": -0.06, "other_bonds_since_the_reactants": "Ga58–O67, Zn62–N108, O66–Ga70, O69–Ga81, O74–Hf105, O79–Hf105 and Ga83–O94 formed, and Zn62–O80, O69–Hf105, Zn75–O99 and O79–Ga84 parted"}, {"state": "the path's end", "is": "a minimum", "energy_eV": -0.1, "lengths_Å": {"H95–N132": 1.03, "Hf105–O99": 2.17, "O94–H95": 2.52, "H100–O94": 3.86, "Ga81–N132": 2.02, "Hf105–N132": 4.54, "O99–H100": 0.96}, "stiff_vibrations_per_cm": [1314, 1428, 3275, 3837], "bonded_neighbours_Å": {"Ga81": "O66 1.87, O69 1.89, O67 1.96, O79 1.99, N132 2.02", "O94": "Zn73 1.89, Zn62 1.95, Ga83 2.02", "H95": "N132 1.03", "O99": "H100 0.96, Hf105 2.17, In63 2.18", "H100": "O99 0.96", "Hf105": "O79 1.99, O82 2.10, O99 2.17, O74 2.37, N120 2.05, N108 2.26", "N132": "H95 1.03, C133 1.48, C131 1.49, Ga81 2.02"}, "bader_charges_e": {"Ga81": 1.94, "O94": -1.28, "H95": 0.44, "O99": -1.27, "H100": 0.57, "Hf105": 2.64, "N132": -1.13}, "gap_eV": {"r²SCAN+rVV10": 1.18, "HSE06-D3(BJ)": 2.12}, "dipole_e_Å": 0.01, "other_bonds_since_the_reactants": "Ga58–O67, Zn62–N108, O66–Ga70, O69–Ga81, O74–Hf105, O79–Hf105 and Ga83–O94 formed, and Zn62–O80, O69–Hf105, Zn75–O99 and O79–Ga84 parted"}, {"state": "the surface after the step", "is": "a minimum", "lengths_Å": {"Hf105–O99": 2.17, "H100–O94": 4.01, "O99–H100": 0.96}, "stiff_vibrations_per_cm": [3838], "bonded_neighbours_Å": {"Ga81": "O69 1.85, O67 1.86, O66 1.87, O79 1.88", "O94": "Zn73 1.87, Zn62 2.02, Ga83 1.95", "O99": "H100 0.96, Hf105 2.17, In63 2.18", "H100": "O99 0.96", "Hf105": "O79 2.01, O82 2.10, O99 2.17, O74 2.37, N120 2.03, N108 2.26"}, "bader_charges_e": {"Ga81": 1.94, "O94": -1.27, "O99": -1.27, "H100": 0.57, "Hf105": 2.64}, "gap_eV": {"r²SCAN+rVV10": 1.06, "HSE06-D3(BJ)": 1.99}, "band_edges_from_the_vacuum_eV": {"r²SCAN+rVV10": {"highest_filled": -4.82, "lowest_empty": -3.76}, "HSE06-D3(BJ)": {"highest_filled": -5.44, "lowest_empty": -3.45}}, "dipole_e_Å": -0.18, "other_bonds_since_the_reactants": "Ga58–O67, In59–O78, Zn62–N108, O66–Ga70, O69–Ga81, O74–Hf105, O79–Hf105 and Ga83–O94 formed, and O55–In59, Zn62–O80, O69–Hf105, Zn75–O99 and O79–Ga84 parted"}, {"state": "the leaving gas", "is": "a molecule of C₃H₉N", "lengths_Å": {"H95–N132": 1.01}, "stiff_vibrations_per_cm": [1472, 3492], "bonded_neighbours_Å": {"H95": "N132 1.01", "N132": "H95 1.01, C133 1.45, C131 1.45"}, "bader_charges_e": {"H95": 0.33, "N132": -1.03}, "homo_lumo_gap_eV": {"r²SCAN+rVV10": 5.15, "HSE06-D3(BJ)": 5.6}}]}, "structures": {"about": "Positions in Å of the reacting groups and the atoms that hold them, with the vacuum along +z. The slab is periodic in its plane, so two bonded atoms may be printed a cell apart. The minima and saddles are r²SCAN+rVV10's.", "the path's start": "Zn62 8.66 0.58 16.50; In63 12.55 2.63 16.17; O66 7.10 5.12 15.41; O67 8.05 7.71 15.19; O69 10.04 6.43 16.27; Zn73 9.89 8.28 15.76; O74 9.53 2.15 15.66; O79 8.64 4.20 17.05; Ga81 8.20 6.11 16.54; O82 11.58 4.12 17.26; Ga83 6.89 9.12 15.60; O94 10.01 9.73 17.05; H95 9.74 9.50 17.95; O99 11.50 1.55 17.74; H100 11.27 0.63 17.53; Hf105 9.91 3.01 17.96; N108 8.32 1.45 18.34; N120 10.08 3.66 19.88; C130 5.08 5.97 17.85; C131 6.35 6.02 18.69; N132 7.40 6.85 18.09; C133 8.42 7.13 19.10; H134 4.34 5.33 18.35; H135 5.29 5.57 16.85; H136 4.64 6.96 17.73; H137 6.71 4.99 18.87; H138 6.10 6.44 19.67; H139 9.26 7.68 18.66; H140 8.86 6.21 19.53; H141 8.01 7.72 19.92", "the saddle": "Zn62 8.55 0.48 16.48; In63 12.67 2.70 16.08; O66 7.08 5.04 15.42; O67 7.94 7.57 15.06; O69 10.09 6.44 16.08; Zn73 9.73 8.31 15.73; O74 9.55 2.09 15.70; O79 8.70 4.20 17.04; Ga81 8.27 6.04 16.44; O82 11.60 4.13 17.18; Ga83 7.03 9.15 15.63; O94 8.56 9.24 17.02; H95 8.20 8.30 17.62; O99 11.72 1.63 17.71; H100 11.66 0.67 17.66; Hf105 10.00 2.96 17.86; N108 8.44 1.35 18.30; N120 10.17 3.50 19.83; C130 5.55 6.33 17.93; C131 6.69 6.83 18.80; N132 7.96 7.05 18.07; C133 9.09 6.90 19.01; H134 4.63 6.29 18.51; H135 5.76 5.32 17.56; H136 5.38 6.99 17.07; H137 6.87 6.09 19.59; H138 6.41 7.76 19.30; H139 10.01 7.24 18.53; H140 9.23 5.87 19.32; H141 8.92 7.53 19.89", "the path's end": "Zn62 8.64 0.48 16.48; In63 12.63 2.69 16.08; O66 7.04 5.05 15.40; O67 8.07 7.56 15.05; O69 10.13 6.49 16.30; Zn73 9.88 8.36 15.88; O74 9.55 2.10 15.70; O79 8.72 4.25 16.96; Ga81 8.29 6.08 16.32; O82 11.62 4.14 17.21; Ga83 7.19 9.16 15.67; O94 8.71 9.37 16.98; H95 7.03 7.68 17.82; O99 11.67 1.64 17.73; H100 11.58 0.68 17.68; Hf105 9.98 3.00 17.85; N108 8.40 1.46 18.32; N120 10.12 3.66 19.79; C130 5.05 6.11 17.78; C131 6.36 5.87 18.51; N132 7.45 6.76 18.02; C133 8.52 6.94 19.03; H134 4.29 5.45 18.20; H135 5.16 5.92 16.71; H136 4.71 7.14 17.90; H137 6.70 4.84 18.40; H138 6.23 6.06 19.58; H139 9.19 7.72 18.67; H140 9.05 6.00 19.15; H141 8.08 7.25 19.98"}, "notes_on_the_results": {"doubts": ["By the surface after the step, In59–O78 formed, and O55–In59 parted too. The equation doesn't show that, and the energies include it.", "The path starts where Hf105–N132 parted already. No path up to there was converged, so a higher saddle may come first.", "The step draws O79 and O99, which are to hold Hf105, from 5.6 to 4.0 Å apart. Its energies include any strain of that, and may be far lower at a closer pair.", "This path's product lies 1.4 eV above the lowest that was found in r²SCAN+rVV10, so the rise to it is this path's alone, and the step's may be far lower."]}, "run_times": ["search for the lowest product with the learned potential PET-MAD and D3(BJ), 2 runs (141 to 154 atoms): 930 to 1,246 s each on 16 vCPUs (AMD EPYC).", "first guesses at the step's saddles with the learned potential PET-MAD and D3(BJ), 2 runs (141 to 154 atoms): 1,211 to 1,234 s each on 16 vCPUs (AMD EPYC).", "relaxations with a learned potential, and not DFT, 2 runs (128 to 141 atoms): 19 to 75 s each on one shared H100.", "checks of the proposed structures with the learned potential PET-MAD and D3(BJ), 3 runs (141 to 154 atoms): 80 to 242 s each on 8 vCPUs (AMD EPYC, Intel Xeon).", "r²SCAN+rVV10 relaxation in our DFT code, with the learned potential PET-MAD choosing the steps, 11 runs (105 to 141 atoms): 53 to 506 s each on 16 vCPUs (AMD EPYC, Intel Xeon).", "r²SCAN+rVV10 single point in our DFT code, with a search for lower electronic states, 14 runs (105 to 141 atoms): 76 to 496 s each on 16 vCPUs (AMD EPYC, AMD EPYC 9755, Intel Xeon).", "r²SCAN+rVV10 relaxation of a molecule in our DFT code, with the learned potential PET-MAD choosing the steps (49 atoms): 60 s on 16 vCPUs (AMD EPYC).", "r²SCAN+rVV10 single point of a molecule in our DFT code, with a search for lower electronic states (49 atoms): 68 s on 16 vCPUs (AMD EPYC).", "search for the step's paths with the learned potential PET-MAD and D3(BJ) (141 atoms): 7,781 s on 16 vCPUs (AMD EPYC).", "searches for saddles and their ends with a learned potential, and not DFT, 3 runs (141 atoms): 12 to 634 s each on one shared H100.", "turning groups about their bonds, with no energies: 2 s on 4 vCPUs (AMD EPYC).", "r²SCAN+rVV10 search for saddles and their ends in our DFT code, with the learned potential PET-MAD choosing the steps (141 atoms): 1,140 s on 16 vCPUs (AMD EPYC).", "r²SCAN+rVV10 relaxation of a molecule in our DFT code, with the learned potential PET-MAD choosing the steps, 2 runs (13 atoms): 34 to 72 s each on 8 vCPUs (AMD EPYC, Intel Xeon).", "r²SCAN+rVV10 single point of a molecule in our DFT code, with a search for lower electronic states, 2 runs (13 atoms): 26 to 31 s each on 8 vCPUs (AMD EPYC).", "rev-vdW-DF2 single point in our DFT code, with a search for lower electronic states, 2 runs (128 to 141 atoms): 82 to 103 s each on 16 vCPUs (Intel Xeon).", "RPBE single point in our DFT code, with a search for lower electronic states, 2 runs (128 to 141 atoms): 38 to 74 s each on 16 vCPUs (AMD EPYC, Intel Xeon).", "HSE06-D3(BJ) single point in our DFT code, with a search for lower electronic states, 2 runs (128 to 141 atoms): 19 to 21 s each on one H100.", "ωB97M-V single point in our DFT code, with a search for lower electronic states (128 atoms): 34 s on one H100.", "rev-vdW-DF2 single point of a molecule in our DFT code, with a search for lower electronic states (13 atoms): 39 s on 8 vCPUs (AMD EPYC).", "RPBE single point of a molecule in our DFT code, with a search for lower electronic states (13 atoms): 20 s on 8 vCPUs (AMD EPYC).", "HSE06-D3(BJ) single point of a molecule in our DFT code, with a search for lower electronic states (13 atoms): 33 s on 8 vCPUs (AMD EPYC).", "rev-vdW-DF2 single points on 4 structures in our DFT code, with a search for lower electronic states (141 atoms): 182 s on 16 vCPUs (AMD EPYC).", "RPBE single points on 4 structures in our DFT code, with a search for lower electronic states (141 atoms): 172 s on 16 vCPUs (AMD EPYC).", "HSE06-D3(BJ) single points on 4 structures in our DFT code, with a search for lower electronic states (141 atoms): 65 s on one H100.", "r²SCAN+rVV10 force constants by finite differences in our DFT code, 5 runs (128 to 141 atoms): 1,207 to 2,647 s each on 16 vCPUs (AMD EPYC, Intel Xeon).", "r²SCAN+rVV10 force constants by finite differences in our DFT code (13 atoms): 122 s on 8 vCPUs (Intel Xeon)."]}